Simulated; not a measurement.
{"formula": "Cs3GaF7", "space_group": "P4/mbm", "property": "magnetic ground state among collinear orders", "method": {"name": "r²SCAN", "program": "dft", "known_error": "On oxides and halides that come out as metals without a U in our tests, it told rightly whether a magnet has a net moment or is an antiferromagnet in 25 of 44, and gave moments to 32 of 38 that have no magnetic order. Its competing phases and elements may have used any of our builds. Put on one zero, their energies agreed within 0.13 meV per atom in nine of ten, but about one magnetic run in fifty ended in another state."}, "notes": ["The moments are spins alone, and a site's is that within a sphere whose radius is about 0.4 of its atom's shortest bond.", "A label such as F1 counts that element's sites, in the structure's order.", "r²SCAN can give a metal moments that are too large, or that the real one lacks, and can choose the wrong order."], "caution": "Some of these results are doubtful; see the notes after them.", "structure": {"cell": {"a": 8.293, "c": 6.326}, "sites": [["Cs", "2a", 0, 0, 0], ["Cs", "4h", 0.1842, 0.6842, 0.5], ["Ga", "2d", 0, 0.5, 0], ["F", "2b", 0, 0, 0.5], ["F", "4g", 0.1602, 0.6602, 0], ["F", "8k", 0.3878, 0.8878, 0.217]], "relaxed_in": "r²SCAN", "starting_structure": "a calculated one from the Alexandria database"}, "values": {"magnetic_order": "ferromagnetic", "kind_of_order_is_decided_in_this_method": false, "net_moment_μB_per_formula_unit": 1.0, "magnetisation_T": 0.054, "site_moments_μB": {"F1": 0.33, "F2": [0.11, 0.07], "F3": 0.11}, "spin_polarisation_at_fermi_level_percent": -100, "whole_band_gap_of_the_insulating_spin_eV": 7.68, "list_of_orders_from_another_structure_or_filling": [{"order": "parallel spins", "energy_meV_per_magnetic_atom": 0}, {"order": "spins opposed in none of the F1–F1 pairs at 5.86 Å and half at 6.34 Å", "energy_meV_per_magnetic_atom": 26}, {"order": "spins opposed in half of the F1–F1 pairs at 5.86 Å and none at 6.34 Å", "energy_meV_per_magnetic_atom": 37}, {"order": "spins opposed in half of the F1–F1 pairs at 5.86 Å and all at 6.34 Å", "energy_meV_per_magnetic_atom": 46}, {"order": "spins opposed in all of the F1–F1 pairs at 5.86 Å and none at 6.34 Å", "energy_meV_per_magnetic_atom": 82}]}, "ground_state": {"method": "r²SCAN", "program": "dft", "energy_above_hull_meV_per_atom": 58}, "notes_on_the_results": {"notes": ["By their coarse meshes of k-points, the list's energies can be several meV off.", "The runs in the list of orders had another structure, spin state or filling of the orbitals than the ground state, so their energies don't measure the coupling of its spins.", "The polarisation is averaged over about 0.1 eV, and is negative since it favours the minority spin.", "The magnetic order is undecided, since the lowest states are too close to rank with confidence. One of them has a net moment of 0.6 μB per formula unit, and the values are for another.", "This is the lowest state found from eight collinear starts. The list's distances and energies, per magnetic atom, are from rougher runs with fewer k-points, on the structure to which parallel spins first relaxed. With the two compared states relaxed and with the full k-points, the best other state (spins opposed in half of the pairs at 5.86 Å and none at 6.34 Å) lies 3.3 meV per magnetic atom higher. The list leaves out further states, from +54 up. The atoms that count as magnetic here are 1/7 of the F.", "Parallel spins gain 23 meV per magnetic atom by a distortion that changes the crystal's symmetry, to which an opposed order led, and the comparison allows for that.", "A distortion to a lower symmetry strains the crystal by up to 1.2% and shifts atoms by up to 0.02 Å, which is averaged out in the structure that is given.", "The ground state's Fermi level lies about 0.2 eV below a gap of about 7.3 eV, with 2 holes between them for every 22 atoms. It is a half-metal, with its gap in the majority spin. The crystal's carriers and moments are those of holes in its anions' p bands. A functional without exact exchange spreads such holes too far, and so can a hybrid on the same symmetric structure. A real crystal would probably trap them, on single anions or in bonds between two, and not be a magnetic metal."]}}